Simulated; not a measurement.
{"formula": "HgGaPaBr6", "space_group": "P-31c", "property": "Bader charges", "method": {"name": "r²SCAN+rVV10, with Bader's analysis of the density", "program": "our DFT code", "known_error": "In our tests on over 100 crystals, our DFT code's and VASP's mean charges of an element differed by 0.01 e in the median, and by about 0.3 e at most, in perchlorates, where our DFT code's match a calculation with all the electrons."}, "notes": ["A Bader charge is not an oxidation state: in a salt it's usually smaller, and in an alloy it also counts how the atoms share the space.", "Our own script averages the atoms' charges, and gives any maximum of the density on a bond between two like atoms of a non-metal or metalloid to those atoms.", "The values leave out spin–orbit coupling.", "The remaining notes are on the crystal's structure and ground state.", "Few compounds of Pa have been made, so a missing competing phase is likelier than usual.", "Where empty 5f levels set the gap, that in r²SCAN+rVV10 can be far narrower than a hybrid functional's, and we haven't tested it against measurement.", "With spin–orbit coupling a gap in r²SCAN+rVV10 is usually too narrow, so it needn't be nearer the real one than the gap without."], "caution": "The crystal's structure or ground state is in some doubt; see the notes after the results.", "structure": {"cell": {"a": 7.679, "c": 13.34}, "sites": [["Hg", "2b", 0, 0, 0], ["Ga", "2c", "1/3", "2/3", 0.25], ["Pa", "2d", "2/3", "1/3", 0.25], ["Br", "12i", 0.0306, 0.3927, 0.6323]], "relaxed_in": "r²SCAN+rVV10", "starting_structure": "a calculated one from the Alexandria database"}, "values": {"mean_charges_e": {"Hg": 0.07, "Ga": 0.72, "Pa": 2.39, "Br": -0.53}, "mean_basin_volumes_Å3": {"Hg": 40.9, "Ga": 23.4, "Pa": 19.3, "Br": 40.5}}, "ground_state": {"method": "r²SCAN+rVV10", "program": "our DFT code", "energy_above_hull_meV_per_atom": 114, "magnetic_order": "none"}, "notes_on_the_results": {"notes": ["The basins leave out 4% of the cell, where the density is under 0.001 electrons per bohr³.", "The remaining notes are on the crystal's structure and ground state.", "The crystal's relaxation moved far from the starting structure.", "The crystal's strongest bonds, judged by their lengths, formed layers before its relaxation, and now form a three-dimensional network."]}, "run_times": {"this_property": ["Our DFT code, r²SCAN+rVV10 single point with Bader charges (18 atoms, 75 k-points): 25 s on 16 vCPUs (Intel Xeon)."]}}